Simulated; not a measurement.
{"material": "amorphous B₂O₃ on InAlAs₂", "family": "amorphous insulators on silicon, germanium and other cubic channels", "design": {"channel": "InAlAs2", "host": "B", "guest": null, "share": 0.2, "nitrogen": 0}, "what": "one periodic stack of amorphous B₂O₃ and InAlAs₂(001), with two interfaces", "formula": "Al24In24As40B72O120", "method": "A stack is periodic, with two abrupt interfaces on InAlAs₂(001), and has no native oxide, interlayer, hydrogen or fixed charge. Both of the channel's faces end in Al and In. The insulator has just enough extra anions to take the electrons of the faces' cut bonds. The channel is an unstrained, ordered cell of eight atoms, and not a random alloy. The insulator was melted and quenched between the faces by the learned potential PET-MAD, with every mass set to 25 u, under restraints that keep the channel whole, its back bonds free of anions, the anions apart and the film unpolarised. Then r²SCAN relaxed it for up to about eight steps at one k-point, with the channel's inner planes held, and lined up the two sides by the potentials at their atoms. The insulator's edges are medians over 6 cells of the glass alone, which PET-MAD quenched and r²SCAN relaxed. They are from PBE0 with 1/ε∞ of exact exchange, in one snapshot of PET-MAD's zero-point and 300 K vibrations. The channel's edges are HSE06's at r²SCAN's lattice, with the valence edge raised as spin–orbit coupling raises r²SCAN's. The code is our DFT code, but for the channel's lattice and spin–orbit shift and the glass's ε∞, which are VASP's.", "check_against_measurements": {"summary": "This method failed its check, against internal photoemission from one group on 12 channels and photoemission from seven groups on silicon. Between channels, a change in the insulator's conduction edge over the channel's valence edge was 0.68 eV off (root mean square), where 0.5 was allowed and predicting no change gives 0.70. A change of insulator was 0.69 eV off for electrons, against 0.64, and 0.87 for holes, against 0.92. Without silica, both were about twice as far off as predicting no change. Against internal photoemission, the conduction edges of insulators other than silica lay 0.5 eV too low on silicon, on average, and 0.5 eV too high on germanium. Barriers for holes were 0.7 eV too high on average, and Al₂O₃'s and HfO₂'s on silicon 0.9 to 2.3 eV too high. Nine of the alloy channels weren't compared, SiGe among them. The channel's gap, which the barrier for electrons subtracts, is unchecked, as are the density, the permittivity and the bonds.", "properties": {}}, "caveats": ["The potential feels no long-range field, and it sets where the ions near the interface end up, and so the interface's dipole. Melting eight pairs again in r²SCAN moved their mean barriers by up to 0.7 eV, and the standard errors leave that out.", "A stack has a gap if r²SCAN gives it over 0.3 eV at its one k-point. The others are averaged in, and the mean is unsound if they are the majority.", "By our own rule, a cell is partly crystallised if its cations' strongest Bragg peak is over half a perfect crystal's. Glassy ones have 0.15 to 0.4 of it, and some lie between.", "The hybrid's gaps of these glasses can miss those of real films by about 2 eV either way. Silica's is 9.9 eV against a measured 8.9 (Afanas'ev and Stesmans, 2000)."], "this_stack": {"electron_barrier_ev": 4.192, "hole_barrier_ev": 4.83, "r2scan_gap_at_one_k_point_ev": 1.771}, "mean_of_all_stacks": {"electron_barrier_ev": 4.237, "hole_barrier_ev": 4.786, "percent_with_a_gap": 100.0}, "partly_crystallised": false, "strongest_bragg_peak_of_the_cations": 0.113, "mean_atom_of_the_channel_faces": {"bonds_to_insulator_anions": 2.125, "bonds_to_insulator_cations": 0.125, "bonds_along_the_face": 0.0, "share_with_under_four_bonds": 0.125}, "largest_force_left_ev_angstrom": 0.112, "quench_ps": 14.1, "structure_from_learned_potential": {"lattice_angstrom": [[11.771, 0.0, 0.0], [0.0, 11.771, 0.0], [0.0, 0.0, 34.85]], "sites_fractional": [["Al", 0.0351, 0.9986, 0.4288], ["In", 0.2519, 0.2312, 0.4179], ["Al", 0.0304, 0.5186, 0.4236], ["In", 0.2448, 0.7271, 0.4218], ["Al", 0.4948, 0.9933, 0.4171], ["In", 0.7395, 0.2262, 0.4208], ["Al", 0.5071, 0.5072, 0.424], ["In", 0.795, 0.7802, 0.4193], ["As", 0.115, 0.369, 0.3816], ["As", 0.4008, 0.1335, 0.3746], ["As", 0.1179, 0.8663, 0.3799], ["As", 0.3955, 0.6252, 0.3789], ["As", 0.6176, 0.3739, 0.3823], ["As", 0.9009, 0.1209, 0.3838], ["As", 0.6225, 0.8705, 0.3802], ["As", 0.8967, 0.6247, 0.3796], ["Al", 0.9994, 0.2487, 0.3381], ["In", 0.2506, 0.9986, 0.3392], ["Al", 0.0029, 0.7509, 0.337], ["In", 0.2527, 0.5, 0.3395], ["Al", 0.5087, 0.2607, 0.3355], ["In", 0.7557, 0.0043, 0.3388], ["Al", 0.5038, 0.7506, 0.3373], ["In", 0.752, 0.503, 0.3395], ["As", 0.1142, 0.125, 0.2955], ["As", 0.3858, 0.375, 0.2955], ["As", 0.1142, 0.625, 0.2955], ["As", 0.3858, 0.875, 0.2955], ["As", 0.6142, 0.125, 0.2955], ["As", 0.8858, 0.375, 0.2955], ["As", 0.6142, 0.625, 0.2955], ["As", 0.8858, 0.875, 0.2955], ["Al", 0.0, 0.0, 0.2533], ["In", 0.25, 0.25, 0.2533], ["Al", 0.0, 0.5, 0.2533], ["In", 0.25, 0.75, 0.2533], ["Al", 0.5, 0.0, 0.2533], ["In", 0.75, 0.25, 0.2533], ["Al", 0.5, 0.5, 0.2533], ["In", 0.75, 0.75, 0.2533], ["As", 0.1142, 0.375, 0.2111], ["As", 0.3858, 0.125, 0.2111], ["As", 0.1142, 0.875, 0.2111], ["As", 0.3858, 0.625, 0.2111], ["As", 0.6142, 0.375, 0.2111], ["As", 0.8858, 0.125, 0.2111], ["As", 0.6142, 0.875, 0.2111], ["As", 0.8858, 0.625, 0.2111], ["Al", 0.0, 0.25, 0.1689], ["In", 0.25, 0.0, 0.1689], ["Al", 0.0, 0.75, 0.1689], ["In", 0.25, 0.5, 0.1689], ["Al", 0.5, 0.25, 0.1689], ["In", 0.75, 0.0, 0.1689], ["Al", 0.5, 0.75, 0.1689], ["In", 0.75, 0.5, 0.1689], ["As", 0.1142, 0.125, 0.1267], ["As", 0.3858, 0.375, 0.1267], ["As", 0.1142, 0.625, 0.1267], ["As", 0.3858, 0.875, 0.1267], ["As", 0.6142, 0.125, 0.1267], ["As", 0.8858, 0.375, 0.1267], ["As", 0.6142, 0.625, 0.1267], ["As", 0.8858, 0.875, 0.1267], ["Al", 0.0028, 0.9957, 0.084], ["In", 0.2484, 0.2524, 0.0858], ["Al", 0.9952, 0.5018, 0.083], ["In", 0.2505, 0.7534, 0.0824], ["Al", 0.5003, 0.9983, 0.0874], ["In", 0.745, 0.2619, 0.0826], ["Al", 0.5056, 0.4958, 0.0824], ["In", 0.7676, 0.7335, 0.0862], ["As", 0.1145, 0.3739, 0.0415], ["As", 0.3818, 0.119, 0.0484], ["As", 0.1097, 0.8739, 0.0401], ["As", 0.4053, 0.6378, 0.0393], ["As", 0.6027, 0.3673, 0.0366], ["As", 0.9017, 0.1343, 0.0412], ["As", 0.6264, 0.8681, 0.0513], ["As", 0.8929, 0.625, 0.0371], ["Al", 0.0354, 0.2347, 0.9949], ["In", 0.2513, 0.0039, 0.0011], ["Al", 0.0363, 0.7357, 0.99], ["In", 0.2365, 0.5302, 0.0095], ["Al", 0.4829, 0.1941, 0.9919], ["In", 0.7357, 0.021, 0.0143], ["Al", 0.5336, 0.7709, 0.9981], ["In", 0.7333, 0.5137, 0.0001], ["O", 0.7574, 0.4551, 0.9464], ["O", 0.5088, 0.8927, 0.9715], ["B", 0.8631, 0.5409, 0.6885], ["B", 0.3717, 0.2808, 0.9322], ["O", 0.5249, 0.6793, 0.7925], ["O", 0.3587, 0.9383, 0.427], ["O", 0.9217, 0.7328, 0.8171], ["O", 0.3615, 0.6046, 0.76], ["B", 0.3845, 0.4625, 0.4921], ["B", 0.0929, 0.7041, 0.5559], ["B", 0.6467, 0.6477, 0.8672], ["O", 0.8925, 0.6004, 0.9394], ["O", 0.2023, 0.0897, 0.9156], ["B", 0.6082, 0.8081, 0.6343], ["B", 0.902, 0.2296, 0.9258], ["O", 0.7333, 0.7767, 0.7311], ["B", 0.6024, 0.69, 0.4644], ["B", 0.2652, 0.1135, 0.5028], ["B", 0.0994, 0.8438, 0.5769], ["B", 0.8569, 0.6422, 0.8062], ["B", 0.2851, 0.0013, 0.4478], ["B", 0.6551, 0.9724, 0.5891], ["O", 0.4457, 0.5333, 0.5149], ["O", 0.3299, 0.4446, 0.7219], ["O", 0.5945, 0.0814, 0.9836], ["O", 0.148, 0.4025, 0.646], ["O", 0.9622, 0.2732, 0.9551], ["B", 0.1251, 0.1838, 0.5437], ["B", 0.0691, 0.1186, 0.6798], ["B", 0.5001, 0.0918, 0.672], ["O", 0.1503, 0.912, 0.8891], ["O", 0.3149, 0.1512, 0.794], ["B", 0.5396, 0.5416, 0.6786], ["B", 0.7872, 0.6838, 0.4983], ["B", 0.4251, 0.5958, 0.9091], ["B", 0.4092, 0.8642, 0.551], ["O", 0.7677, 0.1387, 0.7072], ["O", 0.5808, 0.0879, 0.5159], ["O", 0.4582, 0.5766, 0.5822], ["B", 0.0773, 0.9481, 0.8615], ["O", 0.8353, 0.9389, 0.507], ["O", 0.6553, 0.7359, 0.8422], ["B", 0.702, 0.8331, 0.6982], ["O", 0.03, 0.1553, 0.5624], ["O", 0.1737, 0.383, 0.8203], ["B", 0.9309, 0.7016, 0.924], ["B", 0.883, 0.1797, 0.8596], ["O", 0.0035, 0.4202, 0.5706], ["O", 0.4103, 0.0723, 0.9661], ["B", 0.3988, 0.5324, 0.7322], ["B", 0.9099, 0.9622, 0.4785], ["B", 0.1248, 0.0029, 0.625], ["O", 0.6627, 0.3079, 0.6985], ["O", 0.7667, 0.177, 0.8643], ["B", 0.5343, 0.2646, 0.891], ["B", 0.2178, 0.4225, 0.6156], ["B", 0.8036, 0.6861, 0.7356], ["O", 0.4223, 0.0854, 0.6425], ["B", 0.8979, 0.4138, 0.6398], ["O", 0.5788, 0.069, 0.4481], ["O", 0.9629, 0.3208, 0.6475], ["O", 0.8007, 0.394, 0.6191], ["O", 0.4801, 0.4929, 0.9065], ["O", 0.7904, 0.6873, 0.537], ["O", 0.286, 0.0076, 0.6854], ["O", 0.7458, 0.5709, 0.59], ["B", 0.3267, 0.0381, 0.7865], ["B", 0.0774, 0.3137, 0.654], ["O", 0.2337, 0.0419, 0.6215], ["B", 0.2381, 0.3149, 0.5083], ["B", 0.2014, 0.173, 0.9417], ["B", 0.9469, 0.7752, 0.8529], ["O", 0.8599, 0.6193, 0.4772], ["O", 0.722, 0.946, 0.6944], ["O", 0.3912, 0.9402, 0.5739], ["B", 0.4092, 0.7641, 0.4881], ["O", 0.7324, 0.9261, 0.564], ["B", 0.5543, 0.4635, 0.8777], ["O", 0.1844, 0.4937, 0.5868], ["B", 0.9771, 0.0532, 0.7426], ["O", 0.992, 0.0425, 0.476], ["O", 0.0339, 0.118, 0.7165], ["O", 0.3369, 0.4815, 0.843], ["O", 0.2866, 0.4162, 0.5077], ["O", 0.4196, 0.2608, 0.8974], ["O", 0.6413, 0.775, 0.6705], ["B", 0.2887, 0.4013, 0.819], ["B", 0.1922, 0.9716, 0.9197], ["B", 0.7206, 0.1872, 0.8999], ["B", 0.3528, 0.3369, 0.7094], ["O", 0.3469, 0.7749, 0.7941], ["B", 0.5968, 0.6733, 0.9347], ["O", 0.4802, 0.6831, 0.9274], ["O", 0.0899, 0.0471, 0.842], ["B", 0.5803, 0.137, 0.5517], ["O", 0.3182, 0.6095, 0.8955], ["B", 0.8991, 0.5102, 0.4868], ["O", 0.9924, 0.4447, 0.838], ["B", 0.921, 0.3886, 0.5449], ["O", 0.8704, 0.4672, 0.5216], ["B", 0.0848, 0.5039, 0.568], ["O", 0.0483, 0.807, 0.5424], ["B", 0.5633, 0.3191, 0.5863], ["O", 0.6105, 0.5889, 0.447], ["O", 0.1512, 0.1532, 0.9782], ["O", 0.9088, 0.8974, 0.4443], ["B", 0.4126, 0.6857, 0.7815], ["O", 0.4348, 0.783, 0.5272], ["O", 0.9647, 0.7822, 0.9496], ["O", 0.0251, 0.0458, 0.7781], ["O", 0.9304, 0.7099, 0.8848], ["O", 0.8792, 0.2811, 0.5442], ["O", 0.8068, 0.4486, 0.7051], ["B", 0.7126, 0.623, 0.5567], ["O", 0.6021, 0.142, 0.6673], ["O", 0.582, 0.3538, 0.8715], ["B", 0.6774, 0.1944, 0.6911], ["O", 0.1541, 0.5293, 0.8674], ["O", 0.3433, 0.9669, 0.8169], ["B", 0.8066, 0.9861, 0.5417], ["O", 0.3035, 0.7582, 0.4765], ["O", 0.1231, 0.2156, 0.6671], ["O", 0.2541, 0.2755, 0.9362], ["O", 0.6046, 0.1821, 0.9047], ["O", 0.1381, 0.6377, 0.9824], ["B", 0.2695, 0.5394, 0.8686], ["O", 0.3268, 0.9924, 0.7507], ["O", 0.7004, 0.2039, 0.4766], ["B", 0.4978, 0.6309, 0.6144], ["O", 0.5086, 0.8578, 0.8239], ["O", 0.1482, 0.293, 0.5317], ["B", 0.1054, 0.4516, 0.8423], ["O", 0.9241, 0.1512, 0.8246], ["B", 0.5032, 0.5722, 0.5463], ["O", 0.0655, 0.5977, 0.5454], ["O", 0.6733, 0.6666, 0.9059], ["O", 0.4743, 0.584, 0.6494], ["O", 0.5447, 0.247, 0.556], ["O", 0.3907, 0.3124, 0.6737], ["B", 0.3337, 0.2473, 0.7736], ["O", 0.1377, 0.6023, 0.4363], ["O", 0.4357, 0.3052, 0.9639], ["O", 0.8162, 0.6341, 0.77], ["O", 0.8639, 0.4598, 0.8898], ["O", 0.2038, 0.1013, 0.535], ["B", 0.7904, 0.025, 0.7114], ["O", 0.5523, 0.7328, 0.6105], ["O", 0.8611, 0.6461, 0.7038], ["O", 0.6409, 0.4914, 0.6707], ["O", 0.1554, 0.743, 0.5877], ["O", 0.9561, 0.4512, 0.4601], ["O", 0.9836, 0.8842, 0.8529], ["O", 0.5031, 0.547, 0.7157], ["B", 0.3152, 0.0448, 0.6491], ["O", 0.6035, 0.5465, 0.8559], ["O", 0.0792, 0.9385, 0.5963], ["B", 0.7032, 0.4136, 0.6924], ["B", 0.4051, 0.3347, 0.6356], ["O", 0.4727, 0.0482, 0.7078], ["O", 0.9504, 0.2102, 0.8903], ["O", 0.8812, 0.9936, 0.7334], ["O", 0.5053, 0.7522, 0.4654], ["O", 0.7065, 0.7442, 0.476], ["O", 0.9203, 0.5198, 0.6552], ["B", 0.5041, 0.0063, 0.9714], ["O", 0.6267, 0.9148, 0.6215], ["O", 0.3553, 0.3449, 0.794], ["O", 0.5092, 0.3142, 0.6205], ["B", 0.3979, 0.8663, 0.8116], ["O", 0.6392, 0.405, 0.58], ["B", 0.7263, 0.4582, 0.5982], ["O", 0.3152, 0.0248, 0.4851], ["B", 0.3619, 0.019, 0.7149], ["B", 0.6195, 0.1226, 0.4806], ["B", 0.9181, 0.1758, 0.5532], ["O", 0.6277, 0.6789, 0.973], ["O", 0.6103, 0.0777, 0.5836], ["B", 0.5652, 0.7579, 0.8181], ["O", 0.2191, 0.9167, 0.9521], ["B", 0.0125, 0.0814, 0.8147], ["O", 0.789, 0.1986, 0.9316], ["O", 0.3228, 0.3752, 0.6117], ["B", 0.8974, 0.4924, 0.8542], ["O", 0.8297, 0.5584, 0.832], ["O", 0.3401, 0.2464, 0.7343], ["B", 0.8361, 0.5067, 0.9246], ["O", 0.4134, 0.4399, 0.4553], ["O", 0.611, 0.6101, 0.5383], ["O", 0.2775, 0.2227, 0.4854], ["O", 0.843, 0.0892, 0.5542], ["O", 0.0556, 0.0286, 0.6553], ["O", 0.1864, 0.0545, 0.4336]]}, "structure_after_r2scan": {"lattice_angstrom": [[11.771, 0.0, 0.0], [0.0, 11.771, 0.0], [0.0, 0.0, 34.85]], "sites_fractional": [["Al", 0.0263, 0.0012, 0.4276], ["In", 0.2395, 0.2277, 0.4137], ["Al", 0.0233, 0.5303, 0.4217], ["In", 0.2403, 0.7341, 0.4226], ["Al", 0.4906, 0.0025, 0.417], ["In", 0.734, 0.2278, 0.4205], ["Al", 0.5063, 0.5194, 0.4238], ["In", 0.7866, 0.7731, 0.4215], ["As", 0.1057, 0.3715, 0.3813], ["As", 0.3944, 0.1338, 0.3731], ["As", 0.1142, 0.869, 0.38], ["As", 0.3893, 0.6302, 0.3791], ["As", 0.613, 0.3772, 0.3831], ["As", 0.8954, 0.1237, 0.3833], ["As", 0.6171, 0.8702, 0.3821], ["As", 0.8911, 0.6299, 0.3775], ["Al", 0.9964, 0.2478, 0.3373], ["In", 0.2476, 0.996, 0.3382], ["Al", 0.0026, 0.7526, 0.3364], ["In", 0.251, 0.4999, 0.3399], ["Al", 0.5081, 0.2612, 0.3356], ["In", 0.7524, 0.001, 0.3395], ["Al", 0.5026, 0.7504, 0.3375], ["In", 0.7495, 0.5008, 0.3391], ["As", 0.1142, 0.125, 0.2955], ["As", 0.3858, 0.375, 0.2955], ["As", 0.1142, 0.625, 0.2955], ["As", 0.3858, 0.875, 0.2955], ["As", 0.6142, 0.125, 0.2955], ["As", 0.8858, 0.375, 0.2955], ["As", 0.6142, 0.625, 0.2955], ["As", 0.8858, 0.875, 0.2955], ["Al", 0.0, 0.0, 0.2533], ["In", 0.25, 0.25, 0.2533], ["Al", 0.0, 0.5, 0.2533], ["In", 0.25, 0.75, 0.2533], ["Al", 0.5, 0.0, 0.2533], ["In", 0.75, 0.25, 0.2533], ["Al", 0.5, 0.5, 0.2533], ["In", 0.75, 0.75, 0.2533], ["As", 0.1142, 0.375, 0.2111], ["As", 0.3858, 0.125, 0.2111], ["As", 0.1142, 0.875, 0.2111], ["As", 0.3858, 0.625, 0.2111], ["As", 0.6142, 0.375, 0.2111], ["As", 0.8858, 0.125, 0.2111], ["As", 0.6142, 0.875, 0.2111], ["As", 0.8858, 0.625, 0.2111], ["Al", 0.0, 0.25, 0.1689], ["In", 0.25, 0.0, 0.1689], ["Al", 0.0, 0.75, 0.1689], ["In", 0.25, 0.5, 0.1689], ["Al", 0.5, 0.25, 0.1689], ["In", 0.75, 0.0, 0.1689], ["Al", 0.5, 0.75, 0.1689], ["In", 0.75, 0.5, 0.1689], ["As", 0.1142, 0.125, 0.1267], ["As", 0.3858, 0.375, 0.1267], ["As", 0.1142, 0.625, 0.1267], ["As", 0.3858, 0.875, 0.1267], ["As", 0.6142, 0.125, 0.1267], ["As", 0.8858, 0.375, 0.1267], ["As", 0.6142, 0.625, 0.1267], ["As", 0.8858, 0.875, 0.1267], ["Al", 0.9995, 0.9977, 0.0844], ["In", 0.2473, 0.2536, 0.085], ["Al", 0.9944, 0.5012, 0.0833], ["In", 0.2475, 0.7546, 0.0831], ["Al", 0.4975, 0.0002, 0.0867], ["In", 0.7398, 0.2641, 0.083], ["Al", 0.5029, 0.4957, 0.0825], ["In", 0.7638, 0.737, 0.0864], ["As", 0.1083, 0.3718, 0.0408], ["As", 0.3728, 0.1134, 0.0469], ["As", 0.1022, 0.8708, 0.041], ["As", 0.3958, 0.635, 0.0401], ["As", 0.5931, 0.3623, 0.0366], ["As", 0.8903, 0.1324, 0.0426], ["As", 0.6201, 0.8664, 0.0502], ["As", 0.8866, 0.623, 0.0383], ["Al", 0.0183, 0.2313, 0.9966], ["In", 0.2376, 0.9964, 0.9986], ["Al", 0.0207, 0.7346, 0.9927], ["In", 0.2258, 0.5314, 0.0084], ["Al", 0.4674, 0.1806, 0.9888], ["In", 0.7271, 0.0192, 0.0123], ["Al", 0.5217, 0.7628, 0.9995], ["In", 0.7253, 0.511, 0.0026], ["O", 0.7458, 0.4502, 0.9486], ["O", 0.4912, 0.8794, 0.9711], ["B", 0.8034, 0.544, 0.6943], ["B", 0.3466, 0.2713, 0.9324], ["O", 0.4533, 0.6906, 0.7983], ["O", 0.3595, 0.9506, 0.4333], ["O", 0.8511, 0.7771, 0.8243], ["O", 0.3007, 0.6463, 0.7558], ["B", 0.3606, 0.4799, 0.491], ["B", 0.038, 0.7302, 0.5512], ["B", 0.6016, 0.6351, 0.8673], ["O", 0.8636, 0.61, 0.9415], ["O", 0.1697, 0.0907, 0.9145], ["B", 0.6047, 0.8238, 0.635], ["B", 0.8775, 0.2255, 0.9278], ["O", 0.7069, 0.8035, 0.7349], ["B", 0.5797, 0.7017, 0.4649], ["B", 0.2406, 0.1362, 0.5019], ["B", 0.04, 0.869, 0.5727], ["B", 0.7982, 0.6793, 0.8132], ["B", 0.2779, 0.0104, 0.4516], ["B", 0.6417, 0.981, 0.5871], ["O", 0.3951, 0.5381, 0.5228], ["O", 0.2752, 0.4864, 0.7154], ["O", 0.5784, 0.0689, 0.9818], ["O", 0.0976, 0.4327, 0.6366], ["O", 0.9417, 0.2647, 0.9567], ["B", 0.0859, 0.2144, 0.5346], ["B", 0.0336, 0.1497, 0.6735], ["B", 0.4412, 0.1025, 0.6735], ["O", 0.1123, 0.9189, 0.8865], ["O", 0.2813, 0.2006, 0.7928], ["B", 0.4907, 0.5755, 0.6795], ["B", 0.7525, 0.7092, 0.5015], ["B", 0.3911, 0.5765, 0.914], ["B", 0.3681, 0.8421, 0.5577], ["O", 0.7133, 0.1682, 0.7084], ["O", 0.5663, 0.096, 0.5124], ["O", 0.4348, 0.6067, 0.5839], ["B", 0.0341, 0.9618, 0.8618], ["O", 0.8158, 0.9539, 0.5035], ["O", 0.5879, 0.7354, 0.848], ["B", 0.6752, 0.8565, 0.7016], ["O", 0.9911, 0.1889, 0.5539], ["O", 0.1248, 0.4384, 0.8149], ["B", 0.8985, 0.7149, 0.9285], ["B", 0.8536, 0.179, 0.8612], ["O", 0.9663, 0.4454, 0.5636], ["O", 0.3945, 0.0588, 0.9638], ["B", 0.342, 0.5717, 0.7293], ["B", 0.8969, 0.9698, 0.4762], ["B", 0.0747, 0.0262, 0.619], ["O", 0.5885, 0.3231, 0.697], ["O", 0.7383, 0.1709, 0.8667], ["B", 0.5048, 0.2537, 0.8909], ["B", 0.1744, 0.4553, 0.6085], ["B", 0.7621, 0.7032, 0.7406], ["O", 0.3736, 0.0827, 0.6419], ["B", 0.8472, 0.4188, 0.6431], ["O", 0.582, 0.0844, 0.4443], ["O", 0.9248, 0.3338, 0.6455], ["O", 0.7487, 0.3933, 0.6239], ["O", 0.4417, 0.4752, 0.905], ["O", 0.7545, 0.6954, 0.5399], ["O", 0.2197, 0.0351, 0.6833], ["O", 0.7153, 0.561, 0.588], ["B", 0.2849, 0.0877, 0.7836], ["B", 0.0408, 0.3377, 0.6479], ["O", 0.189, 0.0456, 0.6168], ["B", 0.2032, 0.3367, 0.4978], ["B", 0.1748, 0.17, 0.9421], ["B", 0.8867, 0.8108, 0.8604], ["O", 0.8328, 0.6582, 0.4779], ["O", 0.682, 0.9712, 0.6988], ["O", 0.3279, 0.8673, 0.5887], ["B", 0.3842, 0.7766, 0.4899], ["O", 0.7214, 0.9423, 0.5619], ["B", 0.515, 0.4504, 0.8755], ["O", 0.1444, 0.5256, 0.5789], ["B", 0.9447, 0.0933, 0.7383], ["O", 0.9784, 0.0504, 0.4736], ["O", 0.9981, 0.1533, 0.7101], ["O", 0.2906, 0.5112, 0.8448], ["O", 0.2497, 0.4383, 0.4947], ["O", 0.3907, 0.2454, 0.8973], ["O", 0.6275, 0.7935, 0.6723], ["B", 0.241, 0.4475, 0.8163], ["B", 0.16, 0.9721, 0.9179], ["B", 0.6943, 0.1824, 0.9027], ["B", 0.2999, 0.3767, 0.7051], ["O", 0.3137, 0.8298, 0.7828], ["B", 0.5705, 0.6529, 0.9369], ["O", 0.4521, 0.6566, 0.9335], ["O", 0.0589, 0.0411, 0.8346], ["B", 0.5559, 0.1392, 0.5487], ["O", 0.279, 0.5949, 0.9063], ["B", 0.8707, 0.5448, 0.4841], ["O", 0.9478, 0.5069, 0.8337], ["B", 0.8777, 0.4157, 0.5403], ["O", 0.8281, 0.4902, 0.5154], ["B", 0.0438, 0.5317, 0.5605], ["O", 0.015, 0.8359, 0.5345], ["B", 0.5154, 0.3167, 0.5856], ["O", 0.6097, 0.6111, 0.4432], ["O", 0.1308, 0.1464, 0.979], ["O", 0.9001, 0.8991, 0.4434], ["B", 0.357, 0.7221, 0.7785], ["O", 0.421, 0.8124, 0.5263], ["O", 0.9423, 0.7882, 0.9544], ["O", 0.9975, 0.0892, 0.7728], ["O", 0.8831, 0.7358, 0.8899], ["O", 0.8301, 0.3108, 0.5436], ["O", 0.7378, 0.4567, 0.7096], ["B", 0.6809, 0.6187, 0.5561], ["O", 0.5461, 0.1466, 0.67], ["O", 0.5467, 0.3413, 0.8691], ["B", 0.6161, 0.2107, 0.6923], ["O", 0.1094, 0.5474, 0.8726], ["O", 0.3366, 0.0175, 0.8091], ["B", 0.7848, 0.0057, 0.5371], ["O", 0.2769, 0.7773, 0.4792], ["O", 0.0951, 0.2428, 0.66], ["O", 0.2294, 0.2717, 0.9372], ["O", 0.5788, 0.1798, 0.9078], ["O", 0.1228, 0.6384, 0.9828], ["B", 0.2255, 0.5504, 0.8749], ["O", 0.2413, 0.0477, 0.7499], ["O", 0.6958, 0.2147, 0.4773], ["B", 0.4779, 0.6621, 0.6151], ["O", 0.4646, 0.8753, 0.8257], ["O", 0.1031, 0.3179, 0.5167], ["B", 0.0596, 0.4961, 0.8411], ["O", 0.8935, 0.1572, 0.8254], ["B", 0.4722, 0.58, 0.548], ["O", 0.0208, 0.6248, 0.5376], ["O", 0.6376, 0.6428, 0.9057], ["O", 0.4383, 0.6328, 0.6507], ["O", 0.5172, 0.2471, 0.5542], ["O", 0.3349, 0.3451, 0.6697], ["B", 0.2895, 0.2956, 0.7708], ["O", 0.1404, 0.6007, 0.4333], ["O", 0.4143, 0.2938, 0.9633], ["O", 0.7713, 0.6581, 0.7763], ["O", 0.8386, 0.4761, 0.8898], ["O", 0.1719, 0.1348, 0.5329], ["B", 0.7475, 0.0572, 0.7129], ["O", 0.5556, 0.747, 0.61], ["O", 0.8101, 0.6485, 0.7099], ["O", 0.5819, 0.5087, 0.6716], ["O", 0.0694, 0.7633, 0.5883], ["O", 0.934, 0.49, 0.4585], ["O", 0.9244, 0.9202, 0.8628], ["O", 0.4511, 0.5836, 0.7162], ["B", 0.2622, 0.0531, 0.6469], ["O", 0.5588, 0.5357, 0.8537], ["O", 0.0229, 0.9685, 0.5896], ["B", 0.6365, 0.4271, 0.6939], ["B", 0.3517, 0.3548, 0.6313], ["O", 0.4014, 0.0766, 0.7098], ["O", 0.9222, 0.2112, 0.8913], ["O", 0.8459, 0.0352, 0.7319], ["O", 0.4699, 0.7361, 0.4663], ["O", 0.6678, 0.7669, 0.4815], ["O", 0.8628, 0.5204, 0.6617], ["B", 0.4882, 0.9931, 0.9703], ["O", 0.6301, 0.9278, 0.6216], ["O", 0.3062, 0.3967, 0.7895], ["O", 0.4432, 0.3032, 0.6154], ["B", 0.3699, 0.9079, 0.8055], ["O", 0.5859, 0.4089, 0.5849], ["B", 0.6808, 0.4549, 0.5999], ["O", 0.2965, 0.0437, 0.4889], ["B", 0.2876, 0.0538, 0.7147], ["B", 0.6142, 0.1343, 0.4788], ["B", 0.877, 0.206, 0.5477], ["O", 0.6116, 0.6677, 0.9737], ["O", 0.5757, 0.0738, 0.5804], ["B", 0.5029, 0.7658, 0.8235], ["O", 0.1926, 0.9145, 0.9488], ["B", 0.9814, 0.0949, 0.8112], ["O", 0.7647, 0.1938, 0.934], ["O", 0.2805, 0.4106, 0.6068], ["B", 0.8541, 0.5285, 0.8558], ["O", 0.7721, 0.5964, 0.8402], ["O", 0.291, 0.2904, 0.7316], ["B", 0.8129, 0.5136, 0.9262], ["O", 0.4194, 0.4618, 0.4586], ["O", 0.5819, 0.5989, 0.5364], ["O", 0.2557, 0.2393, 0.4814], ["O", 0.8068, 0.1154, 0.5467], ["O", 0.0077, 0.0636, 0.6484], ["O", 0.1786, 0.0545, 0.4341]]}, "definitions": "The barrier for holes is the channel's valence edge less the insulator's, and that for electrons is the insulator's conduction edge less the channel's. By our own rule, the glass's valence edge passes over one filled level for every 20 anions, which in oxides usually puts it 0.2 to 0.7 eV under the highest, and with nitrogen can put it further. Its conduction edge passes over up to as many empty levels that are spread over fewer than ten atoms.", "run_times": ["r²SCAN and HSE06 on the channel's crystal in our DFT code (8 atoms): 322 s on 16 vCPUs (Intel Xeon).", "melt, quench and vibrations of the glass with PET-MAD, 6 runs (130 atoms): 1,594 to 1,760 s each on 4 vCPUs (Intel Xeon).", "r²SCAN relaxation of the glass in our DFT code, 6 runs (130 atoms): 505 to 1,236 s each on 16 vCPUs (AMD EPYC, Intel Xeon).", "levels of the glass in our DFT code, once with HSE06 and twice with dielectric-dependent PBE0, 6 runs (130 atoms): 222 to 370 s each on 16 vCPUs (AMD EPYC, Intel Xeon).", "melt and quench of the insulator on the channel with PET-MAD, 10 runs (280 atoms): 725 to 1,945 s each on 16 vCPUs (AMD EPYC, Intel Xeon).", "r²SCAN relaxation of the stack in our DFT code, 10 runs (280 atoms): 270 to 1,037 s each on 16 vCPUs (AMD EPYC, Intel Xeon)."]}